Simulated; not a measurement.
{"formula": "Cs2NbTeS2", "space_group": "C2/m", "property": "relaxed structure and formation energy", "method": {"name": "r²SCAN+rVV10", "program": "dft"}, "notes": ["A learned potential took the relaxation's first steps, and DFT finished it. No distortion of lower symmetry was looked for, except any that an order of spins or orbitals brings, so the crystal may be unstable against one.", "The values with spin–orbit coupling rest on a further run, with no atom moved. All the others leave it out.", "The hull is built from a list of measured and predicted phases of these elements, in the same method. Most of those were relaxed by a learned potential and then loosely by DFT, which in a few left the potential's cell as it was.", "In our tests the cohesive energies of 22 transition metals missed by 0.4 eV per atom on average, and a compound carries its elements' errors in proportion.", "A label such as Cs1 counts that element's sites, in the structure's order.", "The formation energy is relative to bcc Cs, bcc Nb, trigonal Te and orthorhombic S₈.", "Our list of phases has no other structure of this formula, so none was compared.", "Without spin–orbit coupling, a narrow gap in r²SCAN+rVV10 of a compound of Sb, Te, Hg or Tl can be too wide as well as too narrow."], "values": {"formation_energy_eV_per_atom": -1.303, "energy_above_hull_meV_per_atom": 57, "cohesive_energy_eV_per_atom": 4.13, "band_gap_eV": 1.04, "gap_is_direct": false, "least_direct_gap_eV": 1.3, "density_g_per_cm3": 3.97, "volume_Å3_per_atom": 38.4, "magnetic_order": "none", "formation_energy_with_spin_orbit_eV_per_atom": -1.302, "band_gap_with_spin_orbit_eV": 1.03, "least_direct_gap_with_spin_orbit_eV": 1.29, "dimensions_of_bonding": 3, "is_polar": false, "nearest_neighbours_Å": {"Nb–S": 2.27, "Nb–Te": 2.63, "Cs–S": 3.49}, "neighbours": {"Cs1": "4 S (1 at 3.49, 1 at 3.67 and 2 at 3.71 Å) and 3 Te (2 at 3.79 and 1 at 3.85 Å) [distorted CsS₄Te₃ pentagonal bipyramid]", "Cs2": "5 S (1 at 3.57, 2 at 3.68 and 2 at 3.81 Å) and 2 Te at 3.81 and 3.89 Å", "Nb": "3 S (1 at 2.27 and 2 at 2.38 Å), 1 Te at 2.63 Å and 1 Nb at 2.89 Å [NbS₃Te tetrahedron, angles 105 to 115°]", "Te": "1 Nb at 2.63 Å and 5 Cs at 3.79 to 3.89 Å", "S1": "2 Nb at 2.38 Å (75° apart) and 4 Cs (2 at 3.68 and 2 at 3.71 Å)", "S2": "1 Nb at 2.27 Å and 5 Cs at 3.49 to 3.81 Å"}, "lowest_mixture_of_other_formulas": [{"formula": "CsNb2S4", "space_group": "Pbcm", "share_of_atoms": 0.583, "formation_energy_eV_per_atom": -1.47, "structure_is_by_analogy": true}, {"formula": "Cs5Te3", "space_group": "I4/m", "share_of_atoms": 0.333, "formation_energy_eV_per_atom": -1.231, "structure_is_from": "the Materials Project"}, {"formula": "Cs2Te2", "space_group": "Pbam", "share_of_atoms": 0.083, "formation_energy_eV_per_atom": -1.103, "structure_is_from": "the Materials Project"}], "energy_above_that_mixture_meV_per_atom": 57}, "structure": {"cell": {"a": 14.492, "b": 7.524, "c": 10.56, "beta": 126.84}, "sites": [["Cs", "4i", 0.0682, 0, 0.3503], ["Cs", "4i", 0.2661, 0, 0.1536], ["Nb", "4i", 0.3958, 0, 0.8395], ["Te", "4i", 0.399, 0, 0.5928], ["S", "4g", 0, 0.2491, 0], ["S", "4i", 0.217, 0, 0.7797]], "relaxed_in": "r²SCAN+rVV10", "before_relaxation": {"source": "a calculated one from the Open Quantum Materials Database", "space_group": "C2/m", "cell": {"a": 14.808, "b": 7.633, "c": 10.793, "beta": 127.19}, "sites": [["Cs", "4i", 0.0689, 0, 0.3521], ["Cs", "4i", 0.2746, 0, 0.1605], ["Nb", "4i", 0.3952, 0, 0.8413], ["Te", "4i", 0.3954, 0, 0.5958], ["S", "4g", 0, 0.2521, 0], ["S", "4i", 0.2193, 0, 0.7843]]}}, "notes_on_the_results": {"notes": ["Through its 1 Te and 3 S, Nb shares an edge with 1 Nb. That count leaves out Cs.", "No moments survive from a start with parallel spins.", "The band gap is indirect, from the zone-boundary point k = (0.5, 0.5, −0.5) to Γ. The least direct gap lies at a point near k = (0, 0.32, 0). Here k is in the reciprocal axes of the conventional cell."], "on_the_method": {"known_error": "On compounds with a large volume per atom in our tests, it missed measured formation enthalpies by 0.06 eV per atom and volumes by 1.7% on average. Its competing phases and elements may have used any of our builds. Put on one zero, their energies agreed within 0.13 meV per atom in nine of ten, but about one magnetic run in fifty ended in another state."}}, "run_times": {"relaxation_and_ground_state": ["The learned potential PET-MAD, first guess at the structure, which DFT may not use (12 atoms): 9 s on 4 vCPUs (AMD EPYC).", "r²SCAN+rVV10 single point, 2 runs (12 atoms): 12 s (16 k-points) and 22 s (24 k-points, spin-polarised) on 4 vCPUs (Intel Xeon).", "r²SCAN+rVV10 relaxation, 2 runs (12 atoms): 10 s (24 k-points, 8 steps) and 12 s (96 k-points, 2 steps) on 16 vCPUs (Intel Xeon).", "r²SCAN+rVV10 single point with band energies, 2 runs (12 atoms, 24 k-points): 8 s (bands at 66 k-points) and 9 s (bands at 35 k-points) on 16 vCPUs (Intel Xeon).", "r²SCAN+rVV10 single point with band energies (12 atoms, 24 k-points, bands at 15 k-points): 10 s on 4 vCPUs (Intel Xeon).", "r²SCAN+rVV10+SOC single point with band energies (12 atoms, 16 k-points, bands at 12 k-points): 12 s on 16 vCPUs (Intel Xeon).", "Together these used 17 vCPU-minutes."]}}